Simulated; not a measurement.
{"series": "Responses to fields and strains: ZrO2 with 4 X on cation sites and 2 Mo on cation sites, in a cell of 32 formula units, stress-free", "what_changes": "the element X", "about": "These values are gathered from the members' own records, and the series may have further members that aren't given here. A pair of members is compared in the methods that have both. The methods disagree on it if two put it in opposite orders, each by more than any stated margin, and it's otherwise too close to tell if one is within that margin. Signs are counted likewise. A percentage is null where the mean size is within the margin. Agreement between methods doesn't show that they're right.", "quantities": [{"quantity": "the polar phase's mean static permittivity", "methods_and_checks": ["DFT, for one domain at 0 K, from structures that the learned potential PET-MAD proposed. Each functional has its own relaxations. Against measurements, the static permittivity of stress-free cells in r²SCAN+rVV10 had errors of −31 to +145% (8 values) in HfO2 and its alloys and −11 to +27% (6 values) in ZrO2 and its alloys."], "members": [{"member": "Al", "note": "No value in r²SCAN+rVV10. It relaxed to a structure nearer to the tetragonal phase."}, {"member": "Sc", "r²SCAN+rVV10": 26.5, "r²SCAN": 27.9, "PBEsol": 28.0, "LDA": 26.0, "HSE06": 26.9}, {"member": "Y", "r²SCAN+rVV10": 26.6, "r²SCAN": 27.8, "PBEsol": 28.0, "LDA": 26.1, "HSE06": 27.0}, {"member": "La", "r²SCAN+rVV10": 30.2, "r²SCAN": 32.0, "PBEsol": 31.4, "LDA": 31.4}], "agreement": {"margin": 0.3, "all methods": {"on_each_member's_sign": {"agree": 3, "disagree": 0}, "on_each_pair's_order": {"agree": 2, "disagree": 0, "too_close_to_tell": 1}}, "r²SCAN against r²SCAN+rVV10": {"on_each_member's_sign": {"agree": 3, "disagree": 0}, "on_each_pair's_order": {"agree": 2, "disagree": 0, "too_close_to_tell": 1}, "mean_difference": 1.47, "mean_absolute_difference_as_percent_of_the_mean_size": 5.3, "mean_absolute_difference_in_changes_between_members_as_percent_of_their_mean_size": 16.2}, "PBEsol against r²SCAN+rVV10": {"on_each_member's_sign": {"agree": 3, "disagree": 0}, "on_each_pair's_order": {"agree": 2, "disagree": 0, "too_close_to_tell": 1}, "mean_difference": 1.37, "mean_absolute_difference_as_percent_of_the_mean_size": 4.9, "mean_absolute_difference_in_changes_between_members_as_percent_of_their_mean_size": 8.1}, "LDA against r²SCAN+rVV10": {"on_each_member's_sign": {"agree": 3, "disagree": 0}, "on_each_pair's_order": {"agree": 2, "disagree": 0, "too_close_to_tell": 1}, "mean_difference": 0.0667, "mean_absolute_difference_as_percent_of_the_mean_size": 2.6, "mean_absolute_difference_in_changes_between_members_as_percent_of_their_mean_size": 45.9}, "HSE06 against r²SCAN+rVV10": {"on_each_member's_sign": {"agree": 2, "disagree": 0}, "on_each_pair's_order": {"agree": 0, "disagree": 0, "too_close_to_tell": 1}, "mean_difference": 0.4, "mean_absolute_difference_as_percent_of_the_mean_size": 1.5, "mean_absolute_difference_in_changes_between_members_as_percent_of_their_mean_size": null}}}, {"quantity": "the polar phase's e33, in C/m²", "methods_and_checks": ["DFT, for one domain at 0 K, from structures that the learned potential PET-MAD proposed. Each functional has its own relaxations. Signs are for an axis along the polarisation, as counted from the fluorite structure. This quantity wasn't checked against measurements in HfO2 or ZrO2."], "members": [{"member": "Al", "note": "No value in r²SCAN+rVV10. It relaxed to a structure nearer to the tetragonal phase."}, {"member": "Sc", "r²SCAN+rVV10": -2.0, "r²SCAN": -2.1, "PBEsol": -1.88, "LDA": -2.0, "HSE06": -1.97}, {"member": "Y", "r²SCAN+rVV10": -1.98, "r²SCAN": -1.93, "PBEsol": -1.82, "LDA": -2.01, "HSE06": -2.02}, {"member": "La", "r²SCAN+rVV10": -2.16, "r²SCAN": -2.29, "PBEsol": -1.89, "LDA": -2.14}], "agreement": {"margin": 0.015, "all methods": {"on_each_member's_sign": {"agree": 3, "disagree": 0}, "on_each_pair's_order": {"agree": 1, "disagree": 1, "too_close_to_tell": 1}}, "r²SCAN against r²SCAN+rVV10": {"on_each_member's_sign": {"agree": 3, "disagree": 0}, "on_each_pair's_order": {"agree": 3, "disagree": 0}, "mean_difference": -0.06, "mean_absolute_difference_as_percent_of_the_mean_size": 4.6, "mean_absolute_difference_in_changes_between_members_as_percent_of_their_mean_size": 100.0}, "PBEsol against r²SCAN+rVV10": {"on_each_member's_sign": {"agree": 3, "disagree": 0}, "on_each_pair's_order": {"agree": 2, "disagree": 0, "too_close_to_tell": 1}, "mean_difference": 0.183, "mean_absolute_difference_as_percent_of_the_mean_size": 9.0, "mean_absolute_difference_in_changes_between_members_as_percent_of_their_mean_size": 83.3}, "LDA against r²SCAN+rVV10": {"on_each_member's_sign": {"agree": 3, "disagree": 0}, "on_each_pair's_order": {"agree": 2, "disagree": 0, "too_close_to_tell": 1}, "mean_difference": -0.00333, "mean_absolute_difference_as_percent_of_the_mean_size": 0.8, "mean_absolute_difference_in_changes_between_members_as_percent_of_their_mean_size": 27.8}, "HSE06 against r²SCAN+rVV10": {"on_each_member's_sign": {"agree": 2, "disagree": 0}, "on_each_pair's_order": {"agree": 0, "disagree": 1}, "mean_difference": -0.005, "mean_absolute_difference_as_percent_of_the_mean_size": 1.8, "mean_absolute_difference_in_changes_between_members_as_percent_of_their_mean_size": 350.0}}}, {"quantity": "the polar phase's d33 with its plane clamped, in pm/V", "methods_and_checks": ["DFT, for one domain at 0 K, from structures that the learned potential PET-MAD proposed. Each functional has its own relaxations. Signs are for an axis along the polarisation, as counted from the fluorite structure. This quantity wasn't checked against measurements in HfO2 or ZrO2."], "members": [{"member": "Al", "note": "No value in r²SCAN+rVV10. It relaxed to a structure nearer to the tetragonal phase."}, {"member": "Sc", "note": "Its own record lists a doubt. The polar phase's softest strain has a modulus of 71 GPa in r²SCAN+rVV10, 59 GPa in r²SCAN, 67 GPa in PBEsol, 80 GPa in LDA and 43 GPa in HSE06, so the constants d that involve it are uncertain.", "r²SCAN+rVV10": -5.64, "r²SCAN": -6.08, "PBEsol": -5.46, "LDA": -5.61, "HSE06": -5.81}, {"member": "Y", "note": "Its own record lists a doubt. The polar phase's softest strain has a modulus of 68 GPa in r²SCAN+rVV10, 57 GPa in r²SCAN, 64 GPa in PBEsol, 75 GPa in LDA and 36 GPa in HSE06, so the constants d that involve it are uncertain.", "r²SCAN+rVV10": -5.86, "r²SCAN": -5.8, "PBEsol": -5.53, "LDA": -5.91, "HSE06": -6.53}, {"member": "La", "note": "Its own record lists a doubt. The polar phase's softest strain has a modulus of 53 GPa in r²SCAN+rVV10, 31 GPa in r²SCAN, 50 GPa in PBEsol and 46 GPa in LDA, so the constants d that involve it are uncertain.", "r²SCAN+rVV10": -6.99, "r²SCAN": -7.92, "PBEsol": -6.17, "LDA": -7.03}], "agreement": {"margin": 0.05, "all methods": {"on_each_member's_sign": {"agree": 3, "disagree": 0}, "on_each_pair's_order": {"agree": 2, "disagree": 1}}, "r²SCAN against r²SCAN+rVV10": {"on_each_member's_sign": {"agree": 3, "disagree": 0}, "on_each_pair's_order": {"agree": 2, "disagree": 1}, "mean_difference": -0.437, "mean_absolute_difference_as_percent_of_the_mean_size": 7.7, "mean_absolute_difference_in_changes_between_members_as_percent_of_their_mean_size": 73.3}, "PBEsol against r²SCAN+rVV10": {"on_each_member's_sign": {"agree": 3, "disagree": 0}, "on_each_pair's_order": {"agree": 3, "disagree": 0}, "mean_difference": 0.443, "mean_absolute_difference_as_percent_of_the_mean_size": 7.2, "mean_absolute_difference_in_changes_between_members_as_percent_of_their_mean_size": 47.4}, "LDA against r²SCAN+rVV10": {"on_each_member's_sign": {"agree": 3, "disagree": 0}, "on_each_pair's_order": {"agree": 3, "disagree": 0}, "mean_difference": -0.02, "mean_absolute_difference_as_percent_of_the_mean_size": 0.6, "mean_absolute_difference_in_changes_between_members_as_percent_of_their_mean_size": 5.9}, "HSE06 against r²SCAN+rVV10": {"on_each_member's_sign": {"agree": 2, "disagree": 0}, "on_each_pair's_order": {"agree": 1, "disagree": 0}, "mean_difference": -0.42, "mean_absolute_difference_as_percent_of_the_mean_size": 7.3, "mean_absolute_difference_in_changes_between_members_as_percent_of_their_mean_size": 227.3}}}, {"quantity": "the tetragonal phase's mean static permittivity", "methods_and_checks": ["DFT, for one domain at 0 K, from structures that the learned potential PET-MAD proposed. Each functional has its own relaxations. Against measurements, the static permittivity of stress-free cells in r²SCAN+rVV10 had errors of −31 to +145% (8 values) in HfO2 and its alloys and −11 to +27% (6 values) in ZrO2 and its alloys."], "members": [{"member": "Al", "note": "In every method the tetragonal cell has distorted with the cell's own period, and only 42 to 58% of the Hf and Zr that could have eight bonds keep them. That can halve its permittivity.", "r²SCAN+rVV10": 30.1, "r²SCAN": 30.7, "PBEsol": 32.0, "LDA": 30.6, "HSE06": 29.4}, {"member": "Sc", "r²SCAN+rVV10": 36.9, "r²SCAN": 40.7, "PBEsol": 39.5, "LDA": 33.7, "HSE06": 38.6}, {"member": "Y", "note": "In r²SCAN+rVV10, r²SCAN, PBEsol and HSE06 the tetragonal cell has distorted with the cell's own period, and only 65 to 73% of the Hf and Zr that could have eight bonds keep them. That can halve its permittivity.", "r²SCAN+rVV10": 34.3, "r²SCAN": 37.1, "PBEsol": 36.8, "LDA": 32.5, "HSE06": 35.3}, {"member": "La", "note": "In every method the tetragonal cell has distorted with the cell's own period, and only 31 to 69% of the Hf and Zr that could have eight bonds keep them. That can halve its permittivity.", "r²SCAN+rVV10": 46.8, "r²SCAN": 37.9, "PBEsol": 50.4, "LDA": 34.4, "HSE06": 34.3}], "agreement": {"margin": 0.3, "all methods": {"on_each_member's_sign": {"agree": 4, "disagree": 0}, "on_each_pair's_order": {"agree": 4, "disagree": 2}}, "r²SCAN against r²SCAN+rVV10": {"on_each_member's_sign": {"agree": 4, "disagree": 0}, "on_each_pair's_order": {"agree": 5, "disagree": 1}, "mean_difference": -0.425, "mean_absolute_difference_as_percent_of_the_mean_size": 10.9, "mean_absolute_difference_in_changes_between_members_as_percent_of_their_mean_size": 76.5}, "PBEsol against r²SCAN+rVV10": {"on_each_member's_sign": {"agree": 4, "disagree": 0}, "on_each_pair's_order": {"agree": 6, "disagree": 0}, "mean_difference": 2.65, "mean_absolute_difference_as_percent_of_the_mean_size": 7.2, "mean_absolute_difference_in_changes_between_members_as_percent_of_their_mean_size": 9.9}, "LDA against r²SCAN+rVV10": {"on_each_member's_sign": {"agree": 4, "disagree": 0}, "on_each_pair's_order": {"agree": 6, "disagree": 0}, "mean_difference": -4.22, "mean_absolute_difference_as_percent_of_the_mean_size": 12.1, "mean_absolute_difference_in_changes_between_members_as_percent_of_their_mean_size": 76.1}, "HSE06 against r²SCAN+rVV10": {"on_each_member's_sign": {"agree": 4, "disagree": 0}, "on_each_pair's_order": {"agree": 4, "disagree": 2}, "mean_difference": -2.62, "mean_absolute_difference_as_percent_of_the_mean_size": 10.7, "mean_absolute_difference_in_changes_between_members_as_percent_of_their_mean_size": 84.1}}}, {"quantity": "the monoclinic phase's mean static permittivity", "methods_and_checks": ["DFT, for one domain at 0 K, from structures that the learned potential PET-MAD proposed. Each functional has its own relaxations. Against measurements, the static permittivity of stress-free cells in r²SCAN+rVV10 had errors of −31 to +145% (8 values) in HfO2 and its alloys and −11 to +27% (6 values) in ZrO2 and its alloys."], "members": [{"member": "Al", "note": "In r²SCAN+rVV10, r²SCAN and HSE06 the monoclinic cell lies 26 to 27% of the way from the pure phase to the tetragonal phase, so its permittivity can be far from an undistorted one's.", "r²SCAN+rVV10": 21.6, "r²SCAN": 22.0, "PBEsol": 23.7, "LDA": 23.0, "HSE06": 22.7}, {"member": "Sc", "r²SCAN+rVV10": 21.2, "r²SCAN": 21.6, "PBEsol": 22.2, "LDA": 20.9, "HSE06": 20.9}, {"member": "Y", "r²SCAN+rVV10": 21.1, "r²SCAN": 21.7, "PBEsol": 22.2, "LDA": 20.8, "HSE06": 21.3}, {"member": "La", "note": "In every method the monoclinic cell lies 36 to 44% of the way from the pure phase to the tetragonal phase, so its permittivity can be far from an undistorted one's.", "r²SCAN+rVV10": 31.9, "r²SCAN": 30.6, "PBEsol": 28.8, "LDA": 26.1, "HSE06": 28.0}], "agreement": {"margin": 0.3, "all methods": {"on_each_member's_sign": {"agree": 4, "disagree": 0}, "on_each_pair's_order": {"agree": 4, "disagree": 0, "too_close_to_tell": 2}}, "r²SCAN against r²SCAN+rVV10": {"on_each_member's_sign": {"agree": 4, "disagree": 0}, "on_each_pair's_order": {"agree": 4, "disagree": 0, "too_close_to_tell": 2}, "mean_difference": 0.025, "mean_absolute_difference_as_percent_of_the_mean_size": 2.8, "mean_absolute_difference_in_changes_between_members_as_percent_of_their_mean_size": 17.4}, "PBEsol against r²SCAN+rVV10": {"on_each_member's_sign": {"agree": 4, "disagree": 0}, "on_each_pair's_order": {"agree": 5, "disagree": 0, "too_close_to_tell": 1}, "mean_difference": 0.275, "mean_absolute_difference_as_percent_of_the_mean_size": 7.6, "mean_absolute_difference_in_changes_between_members_as_percent_of_their_mean_size": 47.9}, "LDA against r²SCAN+rVV10": {"on_each_member's_sign": {"agree": 4, "disagree": 0}, "on_each_pair's_order": {"agree": 5, "disagree": 0, "too_close_to_tell": 1}, "mean_difference": -1.25, "mean_absolute_difference_as_percent_of_the_mean_size": 8.1, "mean_absolute_difference_in_changes_between_members_as_percent_of_their_mean_size": 65.9}, "HSE06 against r²SCAN+rVV10": {"on_each_member's_sign": {"agree": 4, "disagree": 0}, "on_each_pair's_order": {"agree": 5, "disagree": 0, "too_close_to_tell": 1}, "mean_difference": -0.725, "mean_absolute_difference_as_percent_of_the_mean_size": 5.7, "mean_absolute_difference_in_changes_between_members_as_percent_of_their_mean_size": 47.3}}}]}